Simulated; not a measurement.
{"formula": "ScCuGe", "space_group": "P-62m", "property": "shifts of the vibrations at Γ with pressure", "method": {"name": "harmonic modes at Γ, from force constants by perturbation theory in r²SCAN, in cells with 2% less and more volume, with the shape and atoms relaxed", "program": "The DFT code, with our own scripts for the modes and their slopes", "known_error": "In our only test on a metal, Sb, the slope was nearly twice the measured one, while in 14 insulators without moments, half of 62 measured slopes, all under 10 cm⁻¹ per GPa, were met within 0.4."}, "notes": ["A Grüneisen parameter is −d ln ν/d ln V, and a slope is that times the frequency over the bulk modulus, both at zero pressure and 0 K.", "In our tests, two codes' Grüneisen parameters differed by up to 0.15 for lines above 170 cm⁻¹, and mostly by up to 0.4 for those from 90 to 150, and none under 90 was compared. For a line near 90 cm⁻¹ that pressure softens fast, they were −5.9 and −4.4.", "In our tests on 20 non-magnetic metals in r²SCAN, 1.5 times the k-points along each axis changed the highest line's Grüneisen parameter by 3% or less in 18, and by 10 and 14% in the other two.", "The k-points can move a metal's low modes far: in our tests a denser mesh raised one by half in one metal, and made a large imaginary one real in another."], "caution": "Some of these results are doubtful; see the notes after them.", "structure": {"cell": {"a": 6.498, "c": 3.962}, "sites": [["Sc", "3f", 0.4279, 0, 0], ["Cu", "3g", 0.7573, 0, 0.5], ["Ge", "1a", 0, 0, 0], ["Ge", "2d", "1/3", "2/3", 0.5]], "relaxed_in": "r²SCAN", "starting_structure": "a calculated one from the Materials Project"}, "values": {"highest_mode_slope_cm-1_per_GPa": 3.4, "highest_mode_gruneisen_parameter": 1.34, "least_gruneisen_parameter_of_modes_from_50_cm-1": 1.2, "modes": [{"frequency_cm-1": 107, "symmetry": "A2″", "allowed_in": "infrared", "gruneisen_parameter": 1.6, "slope_cm-1_per_GPa": 1.5, "kinetic_energy_and_motion": "Ge 45%, Cu 36%, Sc 18%"}, {"frequency_cm-1": 118, "symmetry": "E″", "allowed_in": "Raman", "gruneisen_parameter": 2.6, "slope_cm-1_per_GPa": 2.7, "kinetic_energy_and_motion": "Cu 99%; stretches Cu–Ge"}, {"frequency_cm-1": 125, "symmetry": "E′", "allowed_in": "Raman and infrared", "gruneisen_parameter": 2.0, "slope_cm-1_per_GPa": 2.2, "kinetic_energy_and_motion": "Cu 73%, Ge 26%"}, {"frequency_cm-1": 137, "symmetry": "A2′", "allowed_in": "neither Raman nor infrared", "gruneisen_parameter": 1.9, "slope_cm-1_per_GPa": 2.4, "kinetic_energy_and_motion": "Cu 100%"}, {"frequency_cm-1": 152, "symmetry": "E′", "allowed_in": "Raman and infrared", "gruneisen_parameter": 1.2, "slope_cm-1_per_GPa": 1.6, "kinetic_energy_and_motion": "Ge 74%, Sc 23%"}, {"frequency_cm-1": 157, "symmetry": "A1′", "allowed_in": "Raman", "gruneisen_parameter": 2.3, "slope_cm-1_per_GPa": 3.2, "kinetic_energy_and_motion": "Sc 56%, Cu 44%"}, {"frequency_cm-1": 175, "symmetry": "E′", "allowed_in": "Raman and infrared", "gruneisen_parameter": 2.07, "slope_cm-1_per_GPa": 3.2, "kinetic_energy_and_motion": "Cu 62%, Sc 25%; stretches Cu–Ge"}, {"frequency_cm-1": 191, "symmetry": "A1′", "allowed_in": "Raman", "gruneisen_parameter": 2.26, "slope_cm-1_per_GPa": 3.8, "kinetic_energy_and_motion": "Cu 56%, Sc 44%"}, {"frequency_cm-1": 191, "symmetry": "A1″", "allowed_in": "neither Raman nor infrared", "gruneisen_parameter": 1.51, "slope_cm-1_per_GPa": 2.5, "kinetic_energy_and_motion": "Ge 100%"}, {"frequency_cm-1": 208, "symmetry": "A2″", "allowed_in": "infrared", "gruneisen_parameter": 2.31, "slope_cm-1_per_GPa": 4.2, "kinetic_energy_and_motion": "Ge 72%, Cu 28%; stretches Cu–Ge"}, {"frequency_cm-1": 212, "symmetry": "E′", "allowed_in": "Raman and infrared", "gruneisen_parameter": 1.9, "slope_cm-1_per_GPa": 3.5, "kinetic_energy_and_motion": "Ge 65%, Cu 19%, Sc 16%; stretches Cu–Ge"}, {"frequency_cm-1": 214, "symmetry": "E″", "allowed_in": "Raman", "gruneisen_parameter": 1.96, "slope_cm-1_per_GPa": 3.7, "kinetic_energy_and_motion": "Sc 99%"}, {"frequency_cm-1": 225, "symmetry": "E′", "allowed_in": "Raman and infrared", "gruneisen_parameter": 1.69, "slope_cm-1_per_GPa": 3.4, "kinetic_energy_and_motion": "Ge 55%, Sc 39%"}, {"frequency_cm-1": 270, "symmetry": "E′", "allowed_in": "Raman and infrared", "gruneisen_parameter": 1.76, "slope_cm-1_per_GPa": 4.2, "kinetic_energy_and_motion": "Sc 72%, Ge 26%"}, {"frequency_cm-1": 274, "symmetry": "A2″", "allowed_in": "infrared", "gruneisen_parameter": 1.82, "slope_cm-1_per_GPa": 4.4, "kinetic_energy_and_motion": "Sc 57%, Ge 42%"}, {"frequency_cm-1": 291, "symmetry": "A2′", "allowed_in": "neither Raman nor infrared", "gruneisen_parameter": 1.34, "slope_cm-1_per_GPa": 3.4, "kinetic_energy_and_motion": "Sc 100%"}], "bulk_modulus_GPa": 113, "percent_change_of_axes_for_1_percent_of_volume": {"a": 0.37, "c": 0.27}}, "ground_state": {"method": "r²SCAN", "program": "dft", "energy_above_hull_meV_per_atom": 0, "magnetic_order": "none"}, "notes_on_the_results": {"notes": ["If it's really a metal, free electrons largely hide the infrared lines.", "A separate calculation of its harmonic spectrum, by frozen waves, found no imaginary mode at its own wavevectors."]}, "run_times": {"this_property": ["r²SCAN relaxation in a fixed cell, 5 runs (9 atoms, 832 k-points): from 9 s (1 step) to 16 s (3 steps) on 16 vCPUs (AMD EPYC), summing to 68 s.", "r²SCAN DFPT Γ-point phonons with their ground state, 3 runs (9 atoms, 832 k-points): 11 to 19 min each on 16 vCPUs (AMD EPYC), summing to 48 min.", "Together these used 13 vCPU-hours."]}}